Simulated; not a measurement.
{"formula": "Y4Ru3Zn", "space_group": "P4/mmm", "property": "Bader charges", "method": {"name": "r²SCAN, with Bader's analysis of the density", "program": "our DFT code", "known_error": "In our tests on over 100 crystals, our DFT code's and VASP's mean charges of an element differed by 0.01 e in the median, and by about 0.3 e at most, in perchlorates, where our DFT code's match a calculation with all the electrons."}, "notes": ["Sites are numbered by element in the order of the structure's list, and are given only where an element's atoms differ by 0.05 e or more.", "A Bader charge is not an oxidation state: in a salt it's usually smaller, and in an alloy it also counts how the atoms share the space.", "Our own script averages the atoms' charges, and gives any maximum of the density on a bond between two like atoms of a non-metal or metalloid to those atoms.", "Electrons between the atoms, as in an electride, count as an atom's unless the density has a maximum there."], "values": {"mean_charges_e": {"Y": 1.51, "Ru": -1.7, "Zn": -0.92}, "charges_of_unlike_sites_e": {"Ru1": -1.59, "Ru2": -1.75, "Ru3": -1.76}, "mean_basin_volumes_Å3": {"Y": 15.0, "Ru": 26.5, "Zn": 21.9}}, "structure": {"cell": {"a": 4.836, "c": 6.903}, "sites": [["Y", "4i", 0, 0.5, 0.2419], ["Ru", "1a", 0, 0, 0], ["Ru", "1b", 0, 0, 0.5], ["Ru", "1c", 0.5, 0.5, 0], ["Zn", "1d", 0.5, 0.5, 0.5]], "relaxed_in": "r²SCAN", "starting_structure": "a calculated one from the Alexandria database"}, "ground_state": {"method": "r²SCAN", "program": "our DFT code", "energy_above_hull_meV_per_atom": 0, "magnetic_order": "none"}, "run_times": {"this_property": ["Our DFT code, r²SCAN single point with Bader charges (8 atoms, 500 k-points): 14 s on 4 vCPUs (AMD EPYC)."]}}